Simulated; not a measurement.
{"formula": "Ni3Pt4Sn", "space_group": "I4/mmm", "property": "relaxed structure and formation energy", "method": {"name": "r²SCAN", "program": "our DFT code", "known_error": "On magnetic metals in our tests, it missed measured formation enthalpies by 0.08 eV per atom and volumes by 2% on average. Its competing phases and elements may have used any of our builds. Put on one zero, their energies agreed within 0.13 meV per atom in nine of ten, but about one magnetic run in fifty ended in another state."}, "notes": ["A learned potential took the relaxation's first steps, and DFT finished it. No distortion of lower symmetry was looked for, except any that an order of spins or orbitals brings, so the crystal may be unstable against one.", "The values with spin–orbit coupling rest on a further run, with no atom moved and the spins started along c. All the others leave it out. In our tests on six compounds, our DFT code and VASP differed by 0.01 eV per atom on average in the coupling's effect on the formation energy.", "The hull is built from a list of measured and predicted phases of these elements, in the same method. Most of those were relaxed by a learned potential and then loosely by DFT, which in a few left the potential's cell as it was.", "In our tests the cohesive energies of 22 transition metals missed by 0.4 eV per atom on average, and a compound carries its elements' errors in proportion.", "The states at the Fermi level are averaged over about 0.1 eV.", "A label such as Ni1 counts that element's sites, in the structure's order.", "The formation energy is relative to ferromagnetic fcc Ni, fcc Pt and grey Sn.", "Our list of phases has no other structure of this formula, so none was compared.", "r²SCAN puts grey tin, the reference for Sn, about 0.1 eV per atom too far below white tin, the metal (against the real difference in Mehl et al., arXiv:2010.07168). So a metal's formation energy can be about 0.1 eV too high for each Sn atom, as our fit to measured intermetallics also finds, with a wide scatter. That changes its energy above the hull only where elemental Sn is a competing phase.", "r²SCAN can give a metal moments that are too large, or that the real one lacks, and can choose the wrong order."], "structure": {"cell": {"a": 3.931, "c": 14.657}, "sites": [["Ni", "2a", 0, 0, 0], ["Ni", "4e", 0, 0, 0.2483], ["Pt", "8g", 0, 0.5, 0.1325], ["Sn", "2b", 0, 0, 0.5]], "relaxed_in": "r²SCAN", "before_relaxation": {"source": "a calculated one from the Alexandria database", "space_group": "I4/mmm", "cell": {"a": 3.963, "c": 14.782}, "sites": [["Ni", "2a", 0, 0, 0], ["Ni", "4e", 0, 0, 0.2485], ["Pt", "8g", 0, 0.5, 0.1318], ["Sn", "2b", 0, 0, 0.5]]}}, "values": {"formation_energy_eV_per_atom": -0.224, "energy_above_hull_meV_per_atom": 27, "cohesive_energy_eV_per_atom": 5.22, "band_gap_eV": 0.0, "states_at_fermi_level_per_eV_per_atom": 0.79, "unenhanced_sommerfeld_coefficient_mJ_per_K2_per_mol_of_atoms": 1.86, "density_g_per_cm3": 15.76, "volume_Å3_per_atom": 14.16, "magnetic_order": "ferromagnetic", "kind_of_order_is_decided_in_this_method": true, "net_moment_μB_per_formula_unit": 3.26, "formation_energy_with_spin_orbit_eV_per_atom": -0.204, "band_gap_with_spin_orbit_eV": 0.0, "states_at_fermi_level_with_spin_orbit_per_eV_per_atom": 0.85, "dimensions_of_bonding": 3, "is_polar": false, "nearest_neighbours_Å": {"Ni–Pt": 2.6, "Pt–Sn": 2.76}, "neighbours": {"Ni1": "8 Pt at 2.76 Å and 4 Sn at 2.78 Å [cuboctahedron]", "Ni2": "8 Pt (4 at 2.60 and 4 at 2.63 Å) and 4 Ni at 2.78 Å [cuboctahedron]", "Pt": "6 Ni (2 at 2.60, 2 at 2.63 and 2 at 2.76 Å), 2 Sn at 2.76 Å and 4 Pt at 2.78 Å [cuboctahedron]", "Sn": "8 Pt at 2.76 Å and 4 Ni at 2.78 Å [cuboctahedron]"}, "shortest_distances_of_other_pairs_Å": {"Sn–Sn": 3.93}, "lowest_mixture_of_other_formulas": [{"formula": "NiPt", "space_group": "P4/mmm", "share_of_atoms": 0.75, "formation_energy_eV_per_atom": -0.132, "structure_is_from": "the Materials Project"}, {"formula": "PtSn", "space_group": "P6_3/mmc", "share_of_atoms": 0.25, "formation_energy_eV_per_atom": -0.607, "structure_is_from": "the Materials Project"}], "energy_above_that_mixture_meV_per_atom": 27}, "notes_on_the_results": {"notes": ["The relaxed crystal is itself among the listed phases, one from Alexandria."]}, "run_times": {"relaxation_and_ground_state": ["The learned potential PET-OMat, first guess at the structure, which DFT may not use (8 atoms): 9 s on 4 vCPUs (AMD EPYC).", "Our DFT code, r²SCAN single point, 14 runs: from 4 s (8 atoms, 400 k-points, light settings) to 3.4 min (32 atoms, 144 k-points, spin-polarised, light settings) on 4 vCPUs, summing to 9.8 min.", "Our DFT code, r²SCAN relaxation, 2 runs (8 atoms, spin-polarised, 5 steps): 40 s (400 k-points) and 1.8 min (800 k-points) on 4 vCPUs (Intel Xeon).", "Our DFT code, r²SCAN single point, 2 runs (spin-polarised, light settings): 35 s (16 atoms, 200 k-points) and 4.4 min (8 atoms, 400 k-points) on 4 vCPUs.", "Our DFT code, r²SCAN single point (8 atoms, 400 k-points, spin-polarised, light settings): 11 s on 4 vCPUs (Intel Xeon 6975P-C).", "Our DFT code, r²SCAN single point with band energies (8 atoms, 800 k-points, bands at 172 k-points, spin-polarised): 26 s on 4 vCPUs (AMD EPYC 9R05).", "Our DFT code, r²SCAN single point with density of states (8 atoms, 243 k-points, 1,944-point k-mesh for the density of states, spin-polarised): 30 s on 4 vCPUs (Intel Xeon 6975P-C).", "Our DFT code, r²SCAN+SOC single point with density of states (8 atoms, 243 k-points, 1,944-point k-mesh for the density of states): 14 min on 4 vCPUs (AMD EPYC 7R43).", "Together these used 2.2 vCPU-hours."]}}